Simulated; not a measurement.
{"formula": "Hf9W4Fe", "space_group": "P6_3/mmc", "property": "magnetic moments under pressure", "method": {"name": "r²SCAN, from cells of slightly less and more volume with the shape and atoms relaxed, at 0 K", "program": "dft", "known_error": "In our tests of r²SCAN on three strongly magnetic metals, the net moment's fall with pressure was within 12% of the measured one in two of them, but three times too small in YFe₂, and in 29 crystals whose d ln m/d ln V was 1 or more, another meta-GGA found no magnetic order in half, and typically differed by a factor of two in the rest."}, "notes": ["The values leave out spin–orbit coupling.", "The remaining notes are on the crystal's structure and ground state.", "r²SCAN puts the magnetic metals Cr, Fe and Co too low in energy beside many of their compounds, so one that has been made can seem unstable, most of all where that element is among its competing phases.", "r²SCAN can give a metal moments that are too large, or that the real one lacks, and can choose the wrong order."], "caution": "The crystal's structure or ground state is in some doubt; see the notes after the results.", "values": {"log_moment_slope_with_log_volume": 7.29, "hydrostatic_bulk_modulus_GPa": 144}, "structure": {"cell": {"a": 8.68, "c": 8.441}, "sites": [["Hf", "6h", 0.5406, 0.0812, 0.25], ["Hf", "12k", 0.201, 0.402, 0.0592], ["W", "2a", 0, 0, 0], ["W", "6h", 0.8887, 0.7774, 0.25], ["Fe", "2c", "1/3", "2/3", 0.25]], "relaxed_in": "r²SCAN", "starting_structure": "a calculated one from the Materials Project"}, "ground_state": {"method": "r²SCAN", "program": "dft", "energy_above_hull_meV_per_atom": 45, "magnetic_order": "antiferromagnetic", "kind_of_order_is_decided_in_this_method": false}, "notes_on_the_results": {"notes": ["With 2% less and more volume (steps of 0.02 in ln V), and the shape and atoms relaxed, in the same magnetic order, the pressure changes by +2.99 and −2.78 GPa, which is a bulk modulus of 144 GPa. Each 1% of volume changes a by 0.35% and c by 0.31%.", "The integral of the spin density's size, which is 0.16 μB per atom, changes by −16.18% when squeezed and by +12.99% when stretched, so d ln m/d ln V is 7.29.", "The remaining notes are on the crystal's structure and ground state.", "The magnetic order is undecided, since the lowest states are too close to rank with confidence."]}, "run_times": {"this_property": ["r²SCAN relaxation in a fixed cell, 7 runs (56 atoms, 96 k-points, spin-polarised): from 8.9 min (2 steps) to 20 min (4 steps) on 16 vCPUs (AMD EPYC), summing to 97 min."]}}